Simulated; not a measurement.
{"formula": "Sc2Cu4As5", "space_group": "I4/mmm", "property": "optical response and colour of a metal", "method": {"name": "r²SCAN", "program": "dft", "known_error": "In our tests on 21 metals, its reflectance near 633 nm missed the measured one by 4 percentage points in the median, but by 19 to 28 in copper, TiN and AuAl₂, and in an earlier test by 38 in VN."}, "notes": ["The spectrum is that of independent particles, without local fields or spin–orbit coupling. The free electrons' damping isn't calculated, but taken as 0.1 eV. The transitions between bands are smeared by 0.1 eV, and their lifetimes, which would smooth peaks and dips, are left out.", "A reflectance is a flat surface's at normal incidence, and the colour is that of its mirror reflection in daylight. They and ε are means over polarisations. The film is free-standing and has that mean ε, and the sunlight is AM1.5G. The sphere is far smaller than the wavelength, and a value for a range is a mean over photon energy. The dip is the lowest clear local minimum from 390 to 750 nm, and its place is only rough.", "r²SCAN puts the filled d bands of Cu too high, so any transitions from them begin too low, in a true metal by some tenths of an eV.", "The lowest plasmon is taken as the first energy at which ε₁ rises through zero with an ε₂ under 2, or under 5 if that zero is sharp. The strongest peak of energy loss can lie far higher. Over 8 eV ε₁ often grazes zero, so the plasmon can be many eV wide, and another zero could have counted. Its energy hasn't been tested against measurement."], "values": {"unscreened_plasma_energy_of_free_electrons_eV": 4.15, "least_unscreened_plasma_energy_over_polarisations_eV": 1.93, "polarisation_of_plasmon_and_onset": "across c", "lowest_plasmon_eV": 17.66, "interband_onset_eV": null, "reflectance_percent": {"450 nm": 46, "550 nm": 47, "633 nm": 55, "650 nm": 56}, "permittivity_at_633_nm": {"ε1": -3.0, "ε2": 17}, "dip_in_reflectance": {"wavelength_nm": 500, "reflectance_percent": 43}, "interband_ε2": {"0.5 eV": 85, "0.75 eV": 32, "1 eV": 21, "1.25 eV": 19, "1.5 eV": 22, "2 eV": 16, "3 eV": 13, "5 eV": 9.4}, "plasmonic_quality_−ε1/ε2_at_633_nm": 0.18, "colour_CIELAB": {"L*": 75, "a*": 6, "b*": 3, "C*": 7}, "sunlight_absorbed_by_an_opaque_piece_percent": 42, "daylight_through_a_10_nm_film_percent": 31, "width_of_hyperbolic_range_eV": 0.0, "absorption_of_a_small_sphere_in_water_um2_per_um3": {"400 to 700 nm": 17, "700 to 1350 nm": 5.5}, "mean_interband_ε2_from_800_to_2500_nm": 29}, "structure": {"cell": {"a": 3.77, "c": 25.445}, "sites": [["Sc", "4e", 0, 0, 0.1643], ["Cu", "8g", 0, 0.5, 0.0628], ["As", "2a", 0, 0, 0], ["As", "4d", 0, 0.5, 0.25], ["As", "4e", 0, 0, 0.3746]], "relaxed_in": "r²SCAN", "starting_structure": "a calculated one, made by putting other elements into a structure from the Materials Project or the Crystallography Open Database and relaxing it with the learned potential PET-OMat"}, "ground_state": {"method": "r²SCAN", "program": "dft", "energy_above_hull_meV_per_atom": 31, "magnetic_order": "none"}, "notes_on_the_results": {"notes": ["The free electrons' plasma energy is 4.15 eV (4.9 across c and 1.9 along c). The plasmon is given for light polarised across c, where the crystal conducts best. That polarisation's ε₁ first rises through zero at 2.29 eV, but with an ε₂ of 12 that is too damped to count as a plasmon. The lowest zero that is sharp, or has little loss, is the plasmon at 17.66 eV.", "For light polarised across c, the ε₂ of the transitions between bands is already over 1 at 0.3 eV, the lowest energy that is looked at, so no onset is given. A clear window, in which it stays under 1 just above the plasmon, is looked for only where the plasmon lies under 5 eV.", "At 633 nm, depending on the polarisation, it reflects 54% across c and 57% along c, a contrast of 3 points.", "The absorption of a small sphere of it in water has no strong, clear peak between 0.5 and 5 eV, but rises to 53 μm² per μm³ by 5 eV. The sphere's plasmon needs ε₁ near −3.5 and a small ε₂.", "From 0.3 eV, the lowest energy that is looked at, to 1.83 eV, ε₁ is negative for one polarisation and positive for another, and that is the widest of several such stretches. But to count as hyperbolic it has to be larger in size than ε₂ in both, and no such range is 0.05 eV wide. Within that stretch it comes nearest at 0.78 eV, where ε is −60 + 38i across c and 19 + 26i along c."]}, "run_times": {"this_property": ["r²SCAN single point with independent-particle optics (11 atoms, 324 k-points, 162-point k-mesh for the optics, 153 bands, k·p interpolation between the k-points): 1.8 min on 4 vCPUs (AMD EPYC)."]}}